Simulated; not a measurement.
{"formula": "Cs2ReI2Cl4", "space_group": "I4/mmm", "property": "a calculation that gave no result", "of": {"calculation": "magnetocrystalline anisotropy", "settings": {"functional": "r2SCAN", "self-consistent": false}}, "method": {"name": "magnetocrystalline anisotropy, for the crystal as relaxed in r²SCAN+rVV10", "program": "dft"}, "notes": ["The remaining notes are on the crystal's structure and ground state.", "Without a U, the gap in r²SCAN+rVV10 of a compound with moments on an open d shell can be several times too narrow.", "With spin–orbit coupling a gap in r²SCAN+rVV10 is usually too narrow, so it needn't be nearer the real one than the gap without.", "The magnetic orders were compared without spin–orbit coupling, which is strong on Re, and can change which is lowest.", "r²SCAN+rVV10 can choose the wrong magnetic order, or give one to a crystal that really has none."], "structure": {"cell": {"a": 7.815, "c": 9.826}, "sites": [["Cs", "4d", 0, 0.5, 0.25], ["Re", "2a", 0, 0, 0], ["I", "4e", 0, 0, 0.2785], ["Cl", "8h", 0.2142, 0.2142, 0]], "relaxed_in": "r²SCAN+rVV10", "starting_structure": "a calculated one from the Alexandria database"}, "ground_state": {"method": "r²SCAN+rVV10", "program": "dft", "energy_above_hull_meV_per_atom": 15, "magnetic_order": "antiferromagnetic"}, "notes_on_the_results": {"notes": ["The anisotropy is not settled, since the spins' response to spin–orbit coupling could not be solved in second variation. Self-consistent runs, which don't need that response, weren't made."]}, "run_times": {"this_calculation": ["r²SCAN single point with force-theorem magnetic anisotropy, stopped by an error (18 atoms, 3×3×3 k-mesh, spin-polarised): 59 s on 16 vCPUs (Intel Xeon).", "r²SCAN single point (18 atoms, 3×3×3 k-mesh, spin-polarised): 41 s on 4 vCPUs (Intel Xeon).", "pymatgen, Ewald sums of magnetic dipoles: 1 s on 4 vCPUs (AMD EPYC).", "Together these used 19 vCPU-minutes."]}}